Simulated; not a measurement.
{"formula": "C14H14MoO6", "space_group": "P-1", "property": "spin–orbit splittings at the band edges", "method": {"name": "r²SCAN with spin–orbit coupling", "program": "dft", "known_error": "In our tests on 11 semiconductors with no atom heavier than tellurium, r²SCAN's split-off energies were typically 5% under the measured ones (in Carrier and Wei, arXiv:cond-mat/0403409), while its gaps are usually too narrow, and its spin splittings have had only one test against measurement (Sakano et al., arXiv:1205.3005)."}, "notes": ["The bands, and so the gap, were made self-consistent with spin–orbit coupling, with no atom moved.", "The crystal has an inversion, which with time reversal keeps every level twofold, so no band's spins are split.", "Coordinates of k are in the reciprocal axes of the conventional cell.", "The remaining notes are on the crystal's structure and ground state.", "In a crystal of molecules, the gap in r²SCAN+rVV10 was typically 35 to 45% narrower than by G₀W₀ in our tests."], "structure": {"cell": {"a": 7.227, "b": 9.645, "c": 10.385, "alpha": 84.69, "beta": 77.59, "gamma": 74.7}, "sites": [["Mo", "2i", 0.1742, 0.286, 0.2316], ["H", "2i", -0.0165, 0.0765, 0.3822], ["H", "2i", 0.0919, 0.8547, 0.8403], ["H", "2i", 0.0761, 0.3058, 0.7519], ["H", "2i", 0.1061, 0.1185, 0.7342], ["H", "2i", 0.1315, 0.7607, 0.2494], ["H", "2i", 0.2392, 0.0233, 0.4034], ["H", "2i", 0.2638, 0.556, 0.0818], ["H", "2i", 0.3065, 0.517, 0.336], ["H", "2i", 0.3473, 0.0049, 0.155], ["H", "2i", 0.3469, 0.7795, 0.3774], ["H", "2i", 0.4002, 0.8836, 0.8641], ["H", "2i", 0.44, 0.3087, 0.9609], ["H", "2i", 0.4452, 0.1468, 0.6513], ["H", "2i", 0.4181, 0.3254, 0.6996], ["C", "2i", 0.0092, 0.2156, 0.7799], ["C", "2i", 0.012, 0.3226, 0.4051], ["C", "2i", 0.0633, 0.5955, 0.8199], ["C", "2i", 0.0633, 0.1327, 0.1219], ["C", "2i", 0.1236, 0.1419, 0.9779], ["C", "2i", 0.1363, 0.0685, 0.3392], ["C", "2i", 0.1987, 0.0577, 0.2012], ["C", "2i", 0.3408, 0.459, 0.1273], ["C", "2i", 0.3624, 0.4392, 0.2601], ["C", "2i", 0.4361, 0.3281, 0.0622], ["C", "2i", 0.473, 0.2944, 0.2778], ["C", "2i", 0.4677, 0.7755, 0.6006], ["C", "2i", 0.4813, 0.7735, 0.8457], ["C", "2i", 0.4959, 0.2447, 0.6274], ["O", "2i", 0.0328, 0.8038, 0.0787], ["O", "2i", 0.0819, 0.6546, 0.4897], ["O", "2i", 0.2013, 0.5203, 0.8518], ["O", "2i", 0.2905, 0.1073, 0.9147], ["O", "2i", 0.3575, 0.8947, 0.5951], ["O", "2i", 0.4512, 0.3077, 0.5031]], "relaxed_in": "r²SCAN+rVV10", "starting_structure": "a measured one from the Crystallography Open Database"}, "values": {"r²SCAN_gap_without_the_coupling_eV": 2.63, "r²SCAN_gap_with_the_coupling_eV": 2.63, "valence_top_at": "near k = (−0.25, 0.42, 0.08)", "conduction_bottom_at": "zone-boundary point k = (0.5, 0, 0.5)", "valence_spin_splitting_meV": 0, "valence_spin_splitting_coefficient_α_eV_Å": 0, "conduction_spin_splitting_meV": 0, "conduction_spin_splitting_coefficient_α_eV_Å": 0}, "ground_state": {"method": "r²SCAN+rVV10", "program": "dft", "energy_above_hull_meV_per_atom": 267, "magnetic_order": "none"}, "notes_on_the_results": {"notes": ["Without the coupling, neither edge is a threefold level that lies clear of the other bands, so no split-off energy is given.", "The remaining notes are on the crystal's structure and ground state.", "Its volume ends 5% smaller than in the measured structure from which it began. The calculation leaves out thermal and zero-point expansion."]}, "run_times": {"this_property": ["r²SCAN single point, 2 runs (70 atoms): 19 s (18 k-points) and 37 s (60 k-points) on 16 vCPUs (Intel Xeon).", "r²SCAN single point with band energies, 2 runs (70 atoms, 18 k-points): 16 s (bands at 59 k-points) and 67 s (bands at 96 k-points) on 16 vCPUs.", "r²SCAN+SOC single point with band energies (70 atoms, 18 k-points, with a search for the band edges over many further k-points): 99 s on 16 vCPUs (Intel Xeon).", "Together these used 63 vCPU-minutes."]}}